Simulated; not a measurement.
{"formula": "C4H5AgN4S2", "space_group": "P-1", "property": "band gap under pressure", "method": {"name": "r²SCAN+rVV10, from cells of slightly less and more volume with the shape and atoms relaxed, at 0 K", "program": "dft", "known_error": "In our tests of r²SCAN on nine mostly stiff crystals without moments, the gap's dE/d ln V was on average 1.0 eV from the measured one and its dE/dP 7 meV per GPa, though a soft crystal's error per GPa can be many times that."}, "notes": ["Its molecules, chains or layers are only weakly bound to one another, so the modulus, and any slope per GPa, is rough.", "The remaining notes are on the crystal's structure and ground state.", "r²SCAN+rVV10 puts Cu's and Ag's filled d levels too high, so such a compound's gap is typically 0.6 to 1.1 eV too narrow, and can close."], "caution": "The crystal's structure or ground state is in some doubt; see the notes after the results.", "values": {"gap_slope_with_pressure_meV_per_GPa": -97.4, "gap_slope_with_log_volume_eV": 1.27, "least_direct_gap_slope_with_log_volume_eV": 1.52, "hydrostatic_bulk_modulus_GPa": 13.0}, "structure": {"cell": {"a": 7.574, "b": 7.357, "c": 7.813, "alpha": 80.87, "beta": 83.92, "gamma": 65.53}, "sites": [["Ag", "2i", 0.0693, 0.4032, 0.3428], ["C", "2i", 0.1867, 0.7992, 0.3857], ["C", "2i", 0.2102, 0.9771, 0.0893], ["C", "2i", 0.2555, 0.4715, 0.9644], ["C", "2i", 0.4505, 0.8555, 0.3256], ["N", "2i", 0.1803, 0.549, 0.8321], ["N", "2i", 0.2805, 0.8819, 0.2602], ["N", "2i", 0.3077, 0.7244, 0.5165], ["N", "2i", 0.471, 0.7597, 0.4823], ["H", "2i", 0.0683, 0.1005, 0.1019], ["H", "2i", 0.2024, 0.8659, 0.0169], ["H", "2i", 0.2807, 0.6555, 0.6354], ["H", "2i", 0.3118, 1.0373, 0.0235], ["H", "2i", 0.4468, 0.0903, 0.7445], ["S", "2i", 0.0369, 0.199, 0.626], ["S", "2i", 0.3646, 0.3664, 0.1462]], "relaxed_in": "r²SCAN+rVV10", "starting_structure": "a measured one from the Crystallography Open Database"}, "ground_state": {"method": "r²SCAN+rVV10", "program": "dft", "energy_above_hull_meV_per_atom": 205, "band_gap_eV": 3.29, "magnetic_order": "none"}, "notes_on_the_results": {"notes": ["With 2% less and more volume (steps of 0.02 in ln V), and the shape and atoms relaxed, the pressure changes by +0.29 and −0.23 GPa, which is a bulk modulus of 13.0 GPa. Each 1% of volume changes a by 0.29%, b by 0.50% and c by 0.04%, and the angles too.", "The r²SCAN+rVV10 gap changes by −26 meV when squeezed and by +25 meV when stretched, so dE/d ln V is 1.27 eV and dE/dP is −97.4 meV per GPa.", "The least direct gap changes by −30 meV when squeezed and by +31 meV when stretched, so its dE/d ln V is 1.52 eV and its dE/dP is −117.1 meV per GPa.", "The remaining notes are on the crystal's structure and ground state.", "The crystal's relaxation moved far from the starting structure.", "Its volume ends 8% smaller and its cell's c ends 7% shorter than in the measured structure from which it began. The calculation leaves out thermal and zero-point expansion."]}, "run_times": {"this_property": ["r²SCAN+rVV10 relaxation in a fixed cell, 11 runs (32 atoms, 120 k-points): from 28 s (4 steps) to 81 s (11 steps) on 16 vCPUs, summing to 9.2 min.", "r²SCAN+rVV10 single point with band energies, 3 runs (32 atoms): from 12 s (3×3×3 k-mesh, bands at 53 k-points) to 18 s (36 k-points, bands at 81 k-points) on 16 vCPUs (AMD EPYC), summing to 42 s.", "Together these used 2.6 vCPU-hours."]}}